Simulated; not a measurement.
{"formula": "TlPt2S3", "space_group": "P-3m1", "property": "lattice thermal conductivity", "of": {"temperature_K": 300}, "method": {"name": "the phonons' Boltzmann equation with three-phonon, four-phonon and isotope scattering, and wave-like tunnelling between branches, on forces from r²SCAN", "program": "The DFT code, phono3py 4.13 and FourPhonon 1.3, with our own scripts for the force constants", "known_error": "In our test of r²SCAN near 300 K on 44 crystals that are bonded in three dimensions, it lay typically 13% above single crystals' measured values and 50% above polycrystals', and one in ten was off by a factor of 2."}, "notes": ["The crystal is taken as perfectly ordered, and any mixing of its elements on one kind of site, as in a solid solution, would usually lower the conductivity, and greatly if their masses differ widely.", "The conductivity is a mean over directions, for the perfect lattice as it is at 0 K, whether or not that survives to this temperature.", "The force constants were fitted to the forces in 90 randomly displaced supercells, with Born charges found by perturbation theory with r²SCAN.", "The strongest bonds set the cubic forces' share, which says little of a loosely held atom.", "The carriers' medians are weighted by the heat that each mode carries, and that of the free path needn't be the product of the other two. These medians follow whichever modes still carry the heat, so more scattering can raise them.", "The carriers' speed along a direction is only its part that way, and the figures that name no direction are of the mean.", "Branches are counted from the lowest at each wavevector.", "The phonons' mesh has 729 wavevectors, and a listed mode's share of the heat is that of all its equivalent wavevectors together. The modes nearest Γ also stand for the longer waves that the mesh misses, so their shares, and those of the lowest frequencies, depend on the mesh.", "Tunnelling between branches is in the conductivity, and is left out of the shares of the heat and of the medians.", "An element's sites are numbered in the order in which the structure lists them.", "Wavevectors q are in the reciprocal axes of the conventional cell.", "The vibrations are calculated without spin–orbit coupling, which can shift them with such heavy atoms."], "caution": "The crystal's structure or ground state is in some doubt; see the notes after the results.", "structure": {"cell": {"a": 7.136, "c": 6.079}, "sites": [["Tl", "2d", "1/3", "2/3", 0.3736], ["Pt", "1a", 0, 0, 0], ["Pt", "3e", 0.5, 0, 0], ["S", "6i", 0.1698, 0.8302, 0.8075]], "relaxed_in": "r²SCAN", "starting_structure": "a calculated one from the Materials Project"}, "values": {"conductivity_W_per_m_K": 2.2, "conductivity_by_axis_W_per_m_K": {"a": 3.1, "b": 3.1, "c": 0.36}, "isotopically_pure_conductivity_W_per_m_K": 2.2, "conductivity_in_100_nm_grains_W_per_m_K": 1.7, "conductivity_by_axis_within_one_100_nm_grain_W_per_m_K": {"a": 2.4, "b": 2.4, "c": 0.26}, "frequency_below_which_heat_is_carried_in_100_nm_grains_cm-1": {"50%": 71, "90%": 169}, "percent_of_heat_by_the_lowest_three_branches_in_100_nm_grains": 39, "lattice_thermal_diffusivity_mm2_per_s": 1.3, "isochoric_heat_capacity_MJ_per_m3_K": 1.68, "heat_carriers": {"median_free_path_nm": 18, "median_speed_km_per_s": 1.5, "median_lifetime_ps": 13, "percent_of_heat_capacity_that_carries_half_the_heat": 2.5}, "heat_carriers_along_the_best_direction": {"median_speed_km_per_s": 1.3, "median_lifetime_ps": 13, "percent_of_heat_capacity_that_carries_half_the_heat": 1.6}, "heat_carriers_along_the_worst_direction": {"median_speed_km_per_s": 0.73, "median_lifetime_ps": 22, "percent_of_heat_capacity_that_carries_half_the_heat": 0.26}, "frequency_below_which_heat_is_carried_cm-1": {"50%": 49, "90%": 167}, "percent_of_heat_by_frequency_cm-1": {"0 to 20": 16, "20 to 40": 33, "40 to 60": 7, "60 to 80": 6, "80 to 100": 3, "100 to 120": 7, "120 to 140": 3, "140 to 160": 11, "160 to 180": 11, "over 180": 4}, "percent_of_heat_by_branch": {"1": 14, "2": 19, "3": 16, "4": 0, "5": 0, "6": 2, "7 to 36": 49}, "modes_that_carry_the_most_heat": [{"branch": 3, "at": "q = (1/9, 0, 0)", "equivalent_wavevectors": 6, "frequency_cm-1": 21, "speed_km_per_s": 3.3, "lifetime_ps": 53, "percent_of_heat": 6.0}, {"branch": 2, "at": "q = (1/9, 0, 0)", "equivalent_wavevectors": 6, "frequency_cm-1": 13, "speed_km_per_s": 2.1, "lifetime_ps": 130, "percent_of_heat": 5.8}, {"branch": 3, "at": "q = (0, 1/9, 1/9)", "equivalent_wavevectors": 6, "frequency_cm-1": 22, "speed_km_per_s": 2.9, "lifetime_ps": 34, "percent_of_heat": 2.9}, {"branch": 2, "at": "q = (1/9, 0, 1/9)", "equivalent_wavevectors": 6, "frequency_cm-1": 13, "speed_km_per_s": 1.8, "lifetime_ps": 76, "percent_of_heat": 2.4}, {"branch": 3, "at": "q = (1/9, 0, 1/9)", "equivalent_wavevectors": 6, "frequency_cm-1": 24, "speed_km_per_s": 2.9, "lifetime_ps": 23, "percent_of_heat": 1.9}, {"branch": 2, "at": "q = (1/9, 1/9, 1/9)", "equivalent_wavevectors": 12, "frequency_cm-1": 22, "speed_km_per_s": 1.8, "lifetime_ps": 23, "percent_of_heat": 1.2}, {"branch": 1, "at": "q = (1/9, 0, 0)", "equivalent_wavevectors": 6, "frequency_cm-1": 7, "speed_km_per_s": 1.3, "lifetime_ps": 64, "percent_of_heat": 1.1}, {"branch": 2, "at": "q = (0, 1/9, 1/9)", "equivalent_wavevectors": 6, "frequency_cm-1": 16, "speed_km_per_s": 1.9, "lifetime_ps": 22, "percent_of_heat": 0.8}], "heat_capacity_weighted_anharmonic_linewidth_percent_of_frequency": 1.6, "cubic_forces_at_classical_thermal_displacements_percent_of_harmonic": 16, "four_phonon_percent_of_heat_carrying_phonons_scattering": 11, "tunnelling_percent_of_conductivity": 7}, "ground_state": {"method": "r²SCAN", "program": "dft", "energy_above_hull_meV_per_atom": 0, "magnetic_order": "none"}, "notes_on_the_results": {"notes": ["The conductivity would be 14% higher without four-phonon scattering, and 1% higher in the relaxation-time approximation.", "Our own correction for the longest sound waves, which phono3py's mesh samples poorly, gives 8% of the conductivity.", "The grains' walls are taken to scatter every phonon. The conductivity in grains includes 0.14 W/(m K) of tunnelling, which was calculated again with the walls' scattering added to the modes' widths. The values by axis within one grain include tunnelling.", "Tunnelling isn't calculated again for the mean values without four-phonon scattering and with one isotope of each element, but is held at 0.14 W/(m K).", "By the fitted force constants, the lowest optical mode at Γ is 44 cm⁻¹, moving the atoms mostly perpendicular to c, with 100% of its kinetic energy on Tl; and the lowest mode of the waves that double the cell, at A, is 23 cm⁻¹, moving the atoms mostly perpendicular to c, with 63% of its kinetic energy on Pt (48% on Pt2 and 15% on Pt1), 23% on Tl and 15% on S. Under 40 cm⁻¹ the fit can be off by tens of cm⁻¹, and can hide a weak instability. A mode can be low because its atoms are heavy, so these shares needn't show which atom is held most loosely.", "A separate calculation of its harmonic spectrum, by frozen waves, found no imaginary mode at its own wavevectors.", "The remaining notes are on the crystal's structure and ground state.", "Without spin–orbit coupling, a narrow gap in r²SCAN of a compound of Sb, Te, Hg or Tl can be too wide as well as too narrow."]}, "run_times": {"this_property": ["Drawing of randomly displaced supercells: 2 s on 4 vCPUs (AMD EPYC).", "r²SCAN single point, 88 runs: from 8 s (48 atoms, 6 k-points) to 36 s (60 atoms, 12 k-points) on 16 vCPUs (AMD EPYC), summing to 27 min.", "r²SCAN single point, 6 runs (36 atoms): from 24 s (2×2×2 k-mesh) to 33 s (9 k-points) on 4 vCPUs (AMD EPYC), summing to 2.8 min.", "r²SCAN DFPT permittivity and Born charges with their ground state (12 atoms, 5×5×5 k-mesh, 392-point k-mesh for the density and further k-points of its own for the field's response): 80 s on 16 vCPUs (AMD EPYC).", "phono3py and FourPhonon, phonon Boltzmann transport with three-phonon scattering and randomly sampled four-phonon processes, after a fit of force constants to given forces (12 atoms, 729 three-phonon q-points): 3.6 min on 16 vCPUs (AMD EPYC).", "Together these used 8.6 vCPU-hours."]}}